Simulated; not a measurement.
{"formula": "Fe2CoSi", "space_group": "Immm", "property": "magnetic ground state among collinear orders", "method": {"name": "r²SCAN", "program": "dft", "known_error": "On metals of V to Ni other than oxides and halides in our tests, it told rightly whether a magnet has a net moment or is an antiferromagnet in 82 of 96, made strong magnets' net moments 14% too large on average, and gave moments to 13 of 22 that have no magnetic order. Its competing phases and elements may have used any of our builds. Put on one zero, their energies agreed within 0.13 meV per atom in nine of ten, but about one magnetic run in fifty ended in another state."}, "notes": ["The moments are spins alone, and a site's is that within a sphere whose radius is about 0.4 of its atom's shortest bond.", "Moments that are too large can reverse the polarisation's sign, as they do in iron.", "r²SCAN puts the magnetic metals Cr, Fe and Co too low in energy beside many of their compounds, so one that has been made can seem unstable, most of all where that element is among its competing phases.", "In our tests r²SCAN made most magnetic metals' net moments too large, a few by over half. A weak moment can be several times too large, and even a large one may not be real."], "caution": "Some of these results are doubtful; see the notes after them.", "values": {"magnetic_order": "ferromagnetic", "kind_of_order_is_decided_in_this_method": true, "net_moment_μB_per_formula_unit": 6.26, "magnetisation_T": 1.64, "site_moments_μB": {"Fe": 2.6, "Co": 1.45, "Si": -0.08}, "spin_polarisation_at_fermi_level_percent": -18, "list_of_orders": [{"order": "parallel spins", "energy_meV_per_magnetic_atom": 0}, {"order": "spins opposed in none of the Fe–Fe pairs at 2.42 Å, half of the Co–Fe pairs at 2.43 Å and all of the Fe–Fe pairs at 4.01 Å", "energy_meV_per_magnetic_atom": 124}, {"order": "spins opposed in half of the Fe–Fe pairs at 2.42 Å, none of the Co–Fe pairs at 2.43 Å and all of the Fe–Fe pairs at 4.01 Å", "energy_meV_per_magnetic_atom": 133}, {"order": "spins opposed in all of the Fe–Fe pairs at 2.42 Å, none of the Co–Fe pairs at 2.43 Å and none of the Fe–Fe pairs at 4.01 Å", "energy_meV_per_magnetic_atom": 310}]}, "measured": ["Measured on CoFe2Si (F-43m): saturation moment per atom 1.3 μB (polycrystal, 1.8 K, SQUID magnetometry).", "Measured on Fe2CoSi (inverse Heusler Xa (Hg2CuTi type), F-43m): saturation moment per atom 1.248 μB.", "Measured on Fe2CoSi (F-43m): saturation moment per atom 1.22 μB (polycrystal, 5 K, SQUID magnetometry at 5 T)."], "structure": {"cell": {"a": 2.896, "b": 3.879, "c": 7.921}, "sites": [["Fe", "4i", 0, 0, 0.2469], ["Co", "2b", 0, 0.5, 0.5], ["Si", "2d", 0.5, 0, 0.5]], "relaxed_in": "r²SCAN", "starting_structure": "a calculated one from the Alexandria database"}, "ground_state": {"method": "r²SCAN", "program": "dft", "energy_above_hull_meV_per_atom": 78}, "notes_on_the_results": {"notes": ["By their coarse meshes of k-points, the list's energies can be several meV off.", "The polarisation is averaged over about 0.1 eV, and is negative since it favours the minority spin.", "Another structure of this formula, one from the Materials Project in space group F-43m, lies 65 meV per atom below the crystal.", "This is the lowest state found from 14 collinear starts. The list's distances and energies, per Fe or Co atom, are from rougher runs with fewer k-points, on the structure relaxed from parallel spins. With the two compared states relaxed and with the full k-points, the best other state (spins opposed in half of the Fe–Fe pairs at 2.42 Å, none of Co–Fe at 2.43 Å and all of Fe–Fe at 4.01 Å) lies 106 meV per Fe or Co atom higher. The list leaves out further states, from +144 up."]}}